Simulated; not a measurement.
{"formula": "TaMo2", "space_group": "Cmcm", "property": "relaxed structure and formation energy", "method": {"name": "r²SCAN", "program": "dft", "known_error": "On alloys and other crystals with few anions or none in our tests, it missed measured formation enthalpies by 0.05 eV per atom and volumes by 1.5% on average. Its competing phases and elements may have used any of our builds. Put on one zero, their energies agreed within 0.13 meV per atom in nine of ten, but about one magnetic run in fifty ended in another state."}, "notes": ["A learned potential took the relaxation's first steps, and DFT finished it. No distortion of lower symmetry was looked for, except any that an order of spins or orbitals brings, so the crystal may be unstable against one.", "The values with spin–orbit coupling rest on a further run, with no atom moved. All the others leave it out.", "The hull is built from a list of measured and predicted phases of these elements, in the same method. Most of those were relaxed by a learned potential and then loosely by DFT, which in a few left the potential's cell as it was.", "In our tests the cohesive energies of 22 transition metals missed by 0.4 eV per atom on average, and a compound carries its elements' errors in proportion.", "The states at the Fermi level are averaged over about 0.1 eV.", "A label such as Mo1 counts that element's sites, in the structure's order.", "The formation energy is relative to bcc Ta and bcc Mo."], "structure": {"cell": {"a": 3.193, "b": 13.622, "c": 4.504}, "sites": [["Ta", "4c", 0, 0.0826, 0.25], ["Mo", "4c", 0, 0.413, 0.25], ["Mo", "4c", 0, 0.7535, 0.25]], "relaxed_in": "r²SCAN", "before_relaxation": {"source": "a calculated one from the Alexandria database", "space_group": "Cmcm", "cell": {"a": 3.205, "b": 13.701, "c": 4.519}, "sites": [["Ta", "4c", 0, 0.0828, 0.25], ["Mo", "4c", 0, 0.4131, 0.25], ["Mo", "4c", 0, 0.7534, 0.25]]}}, "values": {"formation_energy_eV_per_atom": -0.175, "energy_above_hull_meV_per_atom": 7, "cohesive_energy_eV_per_atom": 6.58, "band_gap_eV": 0.0, "states_at_fermi_level_per_eV_per_atom": 0.41, "unenhanced_sommerfeld_coefficient_mJ_per_K2_per_mol_of_atoms": 0.96, "density_g_per_cm3": 12.64, "volume_Å3_per_atom": 16.32, "magnetic_order": "none", "formation_energy_with_spin_orbit_eV_per_atom": -0.18, "band_gap_with_spin_orbit_eV": 0.0, "states_at_fermi_level_with_spin_orbit_per_eV_per_atom": 0.41, "dimensions_of_bonding": 3, "is_polar": false, "nearest_neighbours_Å": {"Mo–Mo": 2.7, "Ta–Mo": 2.76}, "neighbours": {"Ta": "10 Mo (8 at 2.76 to 2.82 and 2 at 3.17 Å) and 4 Ta (2 at 3.18 and 2 at 3.19 Å)", "Mo1": "8 Mo (2 at 2.70 and 6 at 3.19 to 3.27 Å) and 6 Ta (4 at 2.76 and 2 at 2.81 Å)", "Mo2": "10 Mo (6 at 2.70 to 2.76 and 4 at 3.19 to 3.20 Å) and 4 Ta (2 at 2.82 and 2 at 3.17 Å)"}, "lowest_mixture_of_other_formulas": [{"formula": "Ta3Mo7", "space_group": "Amm2", "share_of_atoms": 0.667, "formation_energy_eV_per_atom": -0.164, "structure_is_from": "our own calculations"}, {"formula": "Ta2Mo3", "space_group": "I4/mmm", "share_of_atoms": 0.333, "formation_energy_eV_per_atom": -0.199, "structure_is_from": "Alexandria"}], "energy_above_that_mixture_meV_per_atom": 0}, "notes_on_the_results": {"notes": ["The crystal lies 7 meV per atom above another structure of this formula, one from OQMD in space group I4/mmm. That structure has a formation energy of −0.182 eV per atom and 16.3 Å³ per atom, and is listed with 3 atoms in its primitive cell. On its own mesh of k-points, that structure's gap is zero in r²SCAN.", "The relaxed crystal is itself among the listed phases, one from Alexandria.", "No lower state came from starting with parallel spins."]}, "run_times": {"relaxation_and_ground_state": ["The learned potential PET-MAD, first guess at the structure, which DFT may not use (6 atoms): 12 s on 4 vCPUs (AMD EPYC).", "r²SCAN single point, 5 runs (6 atoms): from 8 s (360 k-points, light settings) to 20 s (360 k-points, spin-polarised, light settings) on 4 vCPUs (Intel Xeon), summing to 73 s.", "r²SCAN relaxation (6 atoms, 360 k-points, 6 steps): 18 s on 4 vCPUs (Intel Xeon).", "r²SCAN relaxation (6 atoms, 972 k-points, 5 steps): 20 s on 16 vCPUs (Intel Xeon).", "r²SCAN single point with band energies (6 atoms, 450 k-points, bands at 375 k-points): 4 s on 16 vCPUs (AMD EPYC).", "r²SCAN single point with density of states (6 atoms, 288 k-points, 2,304-point k-mesh for the density of states): 25 s on 4 vCPUs (Intel Xeon).", "r²SCAN+SOC single point with density of states (6 atoms, 288 k-points, 2,304-point k-mesh for the density of states): 23 s on 16 vCPUs (Intel Xeon).", "Together these used 21 vCPU-minutes."]}}